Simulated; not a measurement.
{"formula": "WSeS", "space_group": "P-3m1", "property": "Seebeck coefficient against doping and temperature", "of": {"carriers": "electrons"}, "method": {"name": "Boltzmann equation at a constant relaxation time, on HSE06's bands with spin–orbit coupling, as our own script fitted them to its levels and r²SCAN's", "program": "Our DFT code and BoltzTraP2 26.3.1", "known_error": "In our tests on 16 doped crystals with gaps under 1 eV in r²SCAN, it missed 66 measured coefficients by 20 μV/K in the median, and nine in ten by under 70. Our checks add no k-points between the lines that a note describes, so a value can occasionally be off by several times what they show, above all where many bands cross near an edge, as in a supercell."}, "notes": ["Each mass is that of one parabolic band with as many electrons and the same conductivity or Seebeck coefficient.", "The values without an axis are for grains of all orientations side by side.", "While one sign of carrier conducts, the coefficient depends on how the relaxation time changes with energy, and not on its length. The second set of values has scattering in proportion to the density of states, which in doped crystals missed measurements by more, nearly always falling short, and sometimes had the wrong sign.", "Doping only moves the Fermi level in the static crystal's bands, which is crude at 10²¹ per cm³. Phonon drag and polarons are left out, and whether the crystal can be so doped or so heated isn't calculated."], "caution": "Some of these results are doubtful; see the notes after them.", "values": {"net_doping_per_cm3": [1e+18, 1e+19, 1e+20, 1e+21], "seebeck_coefficient_microvolt_per_K": {"300 K": [-565, -368, -181, -62], "600 K": [-664, -466, -273, -116], "900 K": [-723, -527, -331, -155]}, "seebeck_coefficient_with_scattering_by_density_of_states_microvolt_per_K": {"300 K": [-517, -320, -138, -12], "600 K": [-601, -403, -210, -52], "900 K": [-647, -456, -261, -90]}, "seebeck_coefficient_by_axis_microvolt_per_K": {"a": {"300 K": [-567, -370, -183, -70], "600 K": [-672, -474, -282, -128], "900 K": [-734, -538, -343, -166]}, "c": {"300 K": [-562, -365, -177, -40], "600 K": [-645, -447, -252, -79], "900 K": [-691, -493, -297, -114]}}, "conductivity_over_relaxation_time_1e18_per_ohm_m_s": {"300 K": [0.051, 0.51, 5.0, 43], "600 K": [0.047, 0.47, 4.6, 40], "900 K": [0.042, 0.42, 4.1, 37]}, "conductivity_over_relaxation_time_by_axis_1e18_per_ohm_m_s": {"a": {"300 K": [0.052, 0.52, 5.1, 47], "600 K": [0.049, 0.49, 4.9, 46], "900 K": [0.046, 0.46, 4.6, 44]}, "c": {"300 K": [0.049, 0.49, 4.8, 35], "600 K": [0.042, 0.42, 4.1, 29], "900 K": [0.033, 0.33, 3.2, 24]}}, "undoped_seebeck_coefficient_microvolt_per_K": {"600 K": -231, "900 K": -163}, "undoped_seebeck_coefficient_with_scattering_by_density_of_states_microvolt_per_K": {"600 K": 593, "900 K": 445}, "undoped_seebeck_coefficient_by_axis_microvolt_per_K": {"a": {"600 K": -116, "900 K": -81}, "c": {"600 K": -597, "900 K": -490}}, "undoped_conductivity_over_relaxation_time_1e18_per_ohm_m_s": {"600 K": 2e-05, "900 K": 0.0026}, "undoped_conductivity_over_relaxation_time_by_axis_1e18_per_ohm_m_s": {"a": {"600 K": 2.3e-05, "900 K": 0.0031}, "c": {"600 K": 1.4e-05, "900 K": 0.0016}}, "undoped_carriers_of_each_sign_per_cm3": {"600 K": 240000000000000.0, "900 K": 3.4e+16}, "fermi_level_above_the_conduction_band_bottom_eV": {"300 K": [-0.11, -0.04, 0.03, 0.18], "600 K": [-0.27, -0.15, -0.02, 0.16], "900 K": [-0.46, -0.28, -0.1, 0.13]}, "conductivity_mass_in_electron_masses": {"300 K": [0.55, 0.55, 0.56, 0.66], "600 K": [0.6, 0.6, 0.61, 0.7], "900 K": [0.67, 0.67, 0.68, 0.76]}, "seebeck_mass_in_electron_masses": {"300 K": [1.7, 1.7, 1.8, 2.1], "600 K": [1.9, 1.9, 1.9, 2.2], "900 K": [2.0, 2.0, 2.0, 2.1]}, "highest_power_factor_over_relaxation_time_1e10_W_per_m_K2_s": {"300 K": 18, "600 K": 54, "900 K": 89}, "doping_at_that_power_factor_per_cm3": {"300 K": 2e+20, "600 K": 1e+21, "900 K": 1e+21}, "seebeck_coefficient_at_that_power_factor_microvolt_per_K": {"300 K": -136, "600 K": -116, "900 K": -155}, "gap_of_these_bands_eV": 1.33}, "structure": {"cell": {"a": 3.234, "c": 12.83}, "sites": [["W", "2d", "1/3", "2/3", 0.2402], ["Se", "2d", "1/3", "2/3", 0.6274], ["S", "2d", "1/3", "2/3", 0.879]], "relaxed_in": "r²SCAN+rVV10", "starting_structure": "a calculated one from the Materials Project"}, "ground_state": {"method": "r²SCAN+rVV10", "program": "our DFT code", "energy_above_hull_meV_per_atom": 11, "magnetic_order": "none"}, "notes_on_the_results": {"notes": ["The bands are r²SCAN's, corrected by a fit to HSE06's own levels at 44 k-points. Near the edges the fit misses a point that is left out of it by about 6 meV, on average.", "The bands have a gap of 1.33 eV.", "The sums count the calculated bands' states within 1.2 eV of the band edges, with BoltzTraP2's limit on the Fermi function's argument (fd._FD_XMAX) set to 60. For the second set, our script finds the mean squared velocity at each energy in bins of 0.005 meV, on up to eight randomly shifted k-meshes.", "BoltzTraP2 interpolated the bands from 431 k-points that symmetry leaves distinct, and misses further points near the edges by about 1 meV. The crystal's lattice planes lie up to 12.8 Å apart, so each k-point near a band edge was put on a line of 12 across the zone, at right angles to those planes. As a check, the sums were repeated with lines of half as many, and with a Fourier series that is smoother from one line to the next, each time with other random shifts. That changes the given tables of Seebeck coefficients and conductivities by 1% or less, with a coefficient's size taken as at least 86 μV/K and at most 500.", "The undoped values hang on the gap, and the coefficient above all on the assumption that electrons and holes have the same relaxation time. At 600 and 900 K the two sets disagree even in its sign, so the bands alone don't settle it. At 600 and 900 K they hold only for a perfect crystal, since a real one's defects can outnumber so few carriers. At 300 K so few carriers cross the gap that they aren't given.", "The highest power factor is sought among the dopings of 10¹⁷ to 10²¹ per cm³ that give the coefficient the carriers' own sign, and leave the Fermi level within 0.5 eV of the gap. At 600 and 900 K it is still rising at one of those limits.", "The remaining notes are on the crystal's structure and ground state.", "Only estimates put some other structures of this formula higher, so one may still be lower. They rest on stored DFT results in VASP's r²SCAN+rVV10, shifted by a fit to the scale of our DFT code's r²SCAN+rVV10. Only the shift depends on structures that a learned potential relaxed.", "At its size, the gap in r²SCAN+rVV10 is typically 20 to 40% too narrow, by our tests, and can be under half the real one."]}, "run_times": {"this_property": ["Our DFT code, r²SCAN single point, 2 runs (6 atoms): 6 s (98 k-points) and 8 s (432 k-points) on 4 vCPUs (AMD EPYC).", "Our DFT code, r²SCAN single point with band energies, 3 runs (6 atoms, 98 k-points): from 6 s (bands at 11 k-points) to 11 s (bands at 96 k-points) on 4 vCPUs (AMD EPYC), summing to 25 s.", "Our DFT code, r²SCAN+SOC single point with band energies, 4 runs (6 atoms, 98 k-points): from 8 s (bands at 50 k-points) to 28 s (bands at 140 k-points) on 16 vCPUs, summing to 78 s.", "Our DFT code, r²SCAN+SOC single point with band energies, 2 runs (6 atoms, 98 k-points): 12 s (bands at 11 k-points) and 13 s (bands at 14 k-points) on 4 vCPUs (AMD EPYC).", "Gaussian-process model of a hybrid's correction to the bands, 3 runs: 1 to 2 s each on 4 vCPUs (AMD EPYC), summing to 5 s.", "Our DFT code, HSE06+SOC single point with band energies, 2 runs (6 atoms, 72 k-points, light settings): 47 s (bands at 12 k-points) and 58 s (bands at 18 k-points) on 16 vCPUs (AMD EPYC).", "BoltzTraP2, band interpolation and Boltzmann transport, 3 runs (6 atoms, 5 bands): from 12 s (224 irreducible k-points) to 15 s (431 irreducible k-points) on 4 vCPUs (AMD EPYC), summing to 39 s.", "Together these used 56 vCPU-minutes."]}}